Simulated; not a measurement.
{"formula": "MgSiO3", "space_group": "C2/c", "property": "point defect", "of": {"defect": "Mg vacancy", "site": ["Mg", "4e", 0, 0.7286, 0.25]}, "method": {"name": "r²SCAN supercell at one k-point, searched from several starting structures in PBEsol, corrected for its size, and set against HSE06's band edges", "program": "VASP 6.6.1, with our DFT code for the band edges and the permittivity, and pydefect 0.10.1 for the correction", "known_error": "This sort of defect wasn't checked systematically, but donors' levels deeper than 0.1 eV were 0.4 eV from measured ones on average, and anion vacancies' 0.6 eV; formation energies were 0.5 eV off for Schottky and Frenkel pairs, nearly all in halides, and a like calculation of neutral oxygen vacancies was 0.8 eV off."}, "notes": ["Each charge's spin was chosen at a k-point that splits degenerate levels, and in PBEsol unless another came close there, so a higher one may be the true one.", "The remaining notes are on the crystal's structure and ground state.", "A real form can lie above another if it is made at high pressure or temperature. DFT can also misrank two forms, as r²SCAN puts rutile above anatase, and hcp Co above bcc.", "The gap in r²SCAN is typically 20 to 30% too narrow, by our tests."], "caution": "Some of these results are doubtful; see the notes after them.", "structure": {"cell": {"a": 9.39, "b": 8.818, "c": 4.993, "beta": 102.45}, "sites": [["Mg", "4e", 0, 0.0958, 0.25], ["Mg", "4e", 0, 0.7286, 0.25], ["Si", "8f", 0.2017, 0.4095, 0.2853], ["O", "8f", 0.1211, 0.2656, 0.1322], ["O", "8f", 0.1218, 0.0916, 0.6408], ["O", "8f", 0.1469, 0.4419, 0.5785]], "relaxed_in": "r²SCAN", "starting_structure": "a calculated one from the Materials Project"}, "values": {"stable_charges": null, "transition_levels": null, "formation_energy_with_fermi_level_at_valence_band_top_eV": null, "formation_energy_with_fermi_level_in_mid_gap_eV": null}, "ground_state": {"method": "r²SCAN", "program": "our DFT code", "energy_above_hull_meV_per_atom": 9, "magnetic_order": "none"}, "notes_on_the_results": {"notes": ["Charges from +4 to −2 were calculated, in a supercell of 80 atoms whose images lie 9.6 Å apart. There, at one mean-value k-point, away from Γ, VASP relaxed 47 defect structures with PBEsol, and then, with r²SCAN, the best at each charge that the defect held. A relaxation stops, often at its first step in the second functional, once it is predicted to gain under 4 meV more in the first or 8 meV in the second, and that gain is counted. One that runs out of steps may have up to 50 meV left. The size correction (after Kumagai and Oba) uses a static permittivity of 6.1 to 8.3 by axis. Of two sites it is on the one that is lowest at a charge of −2, by 0.31 eV in PBEsol. Its other charges were started only there, and on another site its levels may differ.", "The band edges are HSE06's, by our DFT code, 6.6 eV apart. Aligned by the mean electrostatic potential, HSE06's valence-band top lies 0.88 eV below r²SCAN's, and its conduction-band bottom 0.20 eV above r²SCAN's, whose gap is 5.55 eV with the supercell's settings. Unless it is said below, a deep level stays put while those edges move, so its depth changes by that edge's shift.", "The defect's levels aren't settled, since at a charge of +2 and −1 a run didn't finish or didn't settle.", "The study goes on without counting those runs of the defect, so none of the numbers below is settled. As the Fermi level rises through the gap, the defect's charge goes from 0 to −1, then −2. (0/−1) isn't settled: it comes out 0.49 eV above the valence-band top and 6.15 eV below the conduction-band bottom, but would move towards the trapped hole's level by as much as that one is too deep. The crossing (0/−2) doesn't depend on that, and lies 1.61 eV above the valence-band top. (−1/−2) lies 2.74 eV above the valence-band top and 3.90 eV below the conduction-band bottom: its hole traps itself on a single O (one with 1 Mg and 1 Si neighbours). That comes from the closed shell's own orbital, counted from the band edge, which avoids the self-interaction that spreads such a carrier. This level moves with that edge, so HSE06's shift is no part of its depth.", "At a charge of −2, its 6 nearest O (at first 2.00 to 2.33 Å away) move about 0.15 Å outwards. At a charge of 0, with two unpaired electrons and 68% of the atoms' spin on two O, its 6 nearest O (at first 2.00 to 2.33 Å away) move about 0.15 Å outwards. At a charge of −1 the defect has the trapped hole. 86% of its orbital is on one O. The O's bond to Si, of 1.55 Å, lengthens by 0.10 Å, and its bond to Mg, of 1.93 Å, lengthens by 0.17 Å.", "Formation energy, not settled: 1.48 eV with the Fermi level in mid-gap (4.88 eV at the valence-band top and −5.16 eV at the conduction-band bottom), under the conditions of growth that favour the defect most, with a chemical potential, counted from the element at 0 K, of −5.15 eV for Mg, in equilibrium with O₂ gas at 1000 K and 1 bar, solid SiO₂ from the Materials Project and solid Mg₂SiO₄ from the Materials Project. Under the conditions that favour it least, it costs 3.43 eV more. Where the energy is below zero, the defect would form until it had moved the Fermi level. These energies put the crystal 2 meV per atom above its competing phases of other formulas, which is within the functional's error, so it is taken as level with them, which narrows the chemical potentials' range or fixes them.", "At a charge of −1 the defect can capture an electron from the conduction-band bottom, which frees 3.90 eV. Its luminescence isn't settled, since its levels aren't, so these numbers are only for information. The atoms then move, by 1.5 amu^½ Å in mass-weighted distance, and give 1.34 eV to phonons, so the emission peaks at 2.56 eV. Of that relaxation, 0.40 eV is the correction for the cell's size, mostly for the ions' polarisation beyond it. The motion and its forces are only those within the cell. By the forces that set off that motion, the phonons' mean energy is 90 meV, and so the Huang–Rhys factor is 15. That makes the band 0.82 eV wide at half its height in the cold, and 0.84 eV at 300 K. The two states' parabolas cross 1.2 eV up, which is the classical barrier to capture without light. Any error in HSE06's gap passes into these energies.", "At a charge of +2 and 0 at least one starting structure didn't settle, or rearranged the whole cell, and is left out. At a charge of 0 or above, the vacancy's holes can bond the anions around it in many ways. So further starting structures brought those anions together, or moved one towards the empty site. The most promising new structures, if any, were also relaxed in r²SCAN, and count where it finds them clearly lower. A still lower one isn't ruled out.", "The remaining notes are on the crystal's structure and ground state.", "The crystal lies 9 meV per atom above another structure of this formula, a measured one (COD 1548551) in space group P2_1/c."]}, "run_times": {"this_property": ["Our DFT code, r²SCAN single point (20 atoms, 48 k-points): 9 s on 4 vCPUs (AMD EPYC).", "Our DFT code, HSE06 single point with band energies (20 atoms, 36 k-points, bands at 1 k-point): 38 s on 16 vCPUs (AMD EPYC).", "Our DFT code, r²SCAN single point with band energies (20 atoms, 90 k-points, bands at 4 k-points): 12 s on 4 vCPUs (AMD EPYC).", "Our DFT code, r²SCAN DFPT Γ-point phonons, permittivity and Born charges with their ground state (20 atoms, 48 k-points, further k-points of its own for the field's response): 43 s on 16 vCPUs (AMD EPYC).", "pydefect, finite-size charge corrections, 47 runs: 2 to 4 s each on 4 vCPUs (AMD EPYC), summing to 2.1 min.", "Its runs, timed or not, include those on the perfect crystal, and any on an element, but not those behind its hull of competing phases."]}}